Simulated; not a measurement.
{"material": "amorphous SiO₂/largely crystalline HfO₂ with an oxide layer of 75% Pm and 25% Lu", "family": "dipole layers between amorphous silica and largely crystalline hafnia", "design": {"dopant": "Pm", "codopant": "Lu", "share": 25}, "added_cations_1e14_per_cm2": {"Lu": 1.81, "Pm": 5.44}, "method": "Learned potentials made this structure. NEP89 quenched the two films, and PET-MAD relaxed them, and then, with every mass set to 25 u, melted the middle of the stack at 5000 K, held it at 3200 K for 4.5 ps, cooled it to 1400 K in 9 ps and then to 100 K, and relaxed it. r²SCAN in our DFT code at 500 eV (PAW, Γ point, dipole correction) then relaxed it for up to 12 steps, towards 0.12 eV/Å. Atoms tagged 0 stayed where the potentials put them, and those tagged 2 moved as one body. The undoped stacks' and crystalline oxides' values were calculated beforehand in our DFT code, with the same PAW files. A threshold shift is the vacuum step of a blank, which is the same stack with a layer of HfO₂, less this stack's. The learned potential is poor for open 4f shells, so it melted La in place of Pm, and only the DFT relaxation tells the two apart. There Pm is trivalent, with its 4f electrons held in the core, so their levels are left out of the gap.", "check_against_measurements": "This method missed its check: for six elements, differences between mean shifts were 0.32 V off, where 0.25 was allowed and predicting no change gives 0.44. That supports a large change's direction, and not its size. The other quantities are unchecked. No measured shift was compared for Lu. No measured shift was compared for Pm.", "limits": "There is no silicon channel, gate metal or fixed charge, and the layer was put at the interface by hand. The potentials have no explicit long-range electrostatics. PET-MAD's energies favour large dipoles more than r²SCAN's do, so it probably exaggerates differences between layers. The slab's free faces can set its gap. The melt's height is fixed by an assumed volume for each oxide, which the added thickness mostly repeats.", "note": "This is one small glass. Its step scatters from glass to glass by 0.6 to 1.2 V, depending on the layer, so only the mean of many is a prediction. A state's shares are as our DFT code divides it among the atoms, and another division would give other shares.", "caution": "Some of these results are doubtful; see the notes after them.", "zero_of_the_shifts": "The blank only adds HfO₂ to HfO₂, which should shift nothing, yet its vacuum step lies 0.26 ± 0.05 V from that of the stack with no layer, for an unknown cause. So the zero of these shifts is unsure by about that much, and those from the blank were mostly more negative than the measured ones.", "threshold_shift_of_all_cells_V": {"mean": -0.465, "standard_error": 0.071, "cells": 128, "mean_from_the_stack_with_no_layer": -0.201}, "r2SCAN": {"vacuum_step_hafnia_less_silica_eV": 0.487, "slab_gap_eV": 3.534, "highest_filled_state_shares": {"O": 0.92, "Si": 0.0, "Hf": 0.03, "Pm": 0.03, "Lu": 0.02}, "lowest_empty_state_shares": {"O": 0.67, "Si": 0.26, "Hf": 0.0, "Pm": 0.06, "Lu": 0.01}, "threshold_shift_V": -1.456, "largest_force_left_eV_per_angstrom": 0.483, "dopants": {"Lu": {"effective_coordination_number": 4.98, "oxygen_bond_angstrom": 2.156, "share_of_its_oxygens_on_Si": 0.5, "share_of_its_oxygens_on_Hf": 0.4}, "Pm": {"effective_coordination_number": 5.11, "oxygen_bond_angstrom": 2.367, "share_of_its_oxygens_on_Si": 0.52, "share_of_its_oxygens_on_Hf": 0.48}}, "Si_O_Si_bridges": 41, "oxygens_on_one_Si": 14, "O_O_bonds": 0}, "structure_from_the_learned_potentials": {"cell_angstrom": [10.5, 10.5, 29.0], "elements": "O O O Si O O Si O O Si Si Si O O Si Si O Si O Si O Si Si Si O O Si O Si O O O Si Si O O Si O O Si O O Si O O O O O O O O O O Si O Si Si O O Si O O O O O O O O Si O O O O Hf Hf O O O O O O O O Hf Hf O O Hf O O O Hf O O O O Hf Hf O O O O Hf O Hf O O O Hf O Hf Hf O O O O O Hf Hf Hf O O O Hf Hf O O Hf O Hf O O O Hf O Hf O O O O Hf O Hf O Pm O O Pm O Pm Pm O O Lu O O O O O O Lu Pm O Pm", "tags": "01101111001111000100001000001101110101111011110100001100111001111000101021211221222121121211111111222211122221221211122112212211122222112112221111111111111111111111", "positions_angstrom": [[9.99, 1.163, 5.227], [4.251, 1.464, 11.842], [4.255, 8.648, 12.916], [6.334, 0.602, 7.017], [10.379, 8.351, 9.224], [7.423, 5.245, 12.46], [7.657, 3.783, 11.798], [9.935, 9.339, 11.518], [8.33, 4.993, 7.719], [7.31, 4.896, 8.983], [10.36, 1.41, 9.091], [6.016, 7.778, 9.54], [0.917, 0.204, 9.496], [0.084, 2.551, 10.222], [10.016, 8.405, 7.607], [2.273, 7.023, 6.837], [2.165, 5.665, 5.939], [6.892, 5.505, 14.064], [5.89, 4.426, 8.303], [10.462, 2.546, 6.016], [2.137, 4.033, 8.008], [7.879, 7.685, 5.793], [1.11, 5.289, 11.336], [8.198, 4.75, 6.102], [9.816, 9.944, 7.107], [5.176, 10.099, 6.465], [4.969, 8.501, 6.687], [7.59, 0.715, 5.998], [5.805, 1.352, 12.169], [6.997, 6.442, 9.425], [8.616, 7.689, 7.231], [1.122, 3.861, 12.166], [0.009, 2.694, 11.837], [0.617, 9.355, 10.423], [2.608, 6.528, 8.362], [7.875, 4.055, 10.201], [9.007, 10.452, 5.782], [5.616, 6.558, 13.723], [2.645, 5.276, 10.658], [7.551, 10.454, 9.852], [6.036, 0.737, 13.635], [3.49, 7.952, 6.242], [3.147, 0.641, 16.333], [8.291, 5.824, 14.818], [8.942, 0.74, 9.596], [0.263, 2.193, 16.36], [8.546, 9.016, 5.03], [9.036, 3.15, 12.338], [6.987, 0.029, 8.382], [0.841, 7.789, 6.886], [8.214, 6.169, 5.26], [1.482, 3.083, 5.655], [4.546, 10.416, 16.031], [5.571, 7.77, 12.542], [6.249, 7.796, 5.949], [5.566, 3.624, 6.904], [2.009, 5.237, 9.124], [4.942, 8.153, 18.536], [1.976, 8.817, 11.204], [2.477, 4.132, 6.423], [10.492, 2.224, 7.599], [6.404, 2.872, 12.077], [7.306, 8.8, 9.915], [0.235, 6.291, 12.209], [2.056, 7.632, 13.797], [5.664, 2.043, 7.217], [4.088, 3.887, 6.276], [4.992, 8.235, 8.276], [2.587, 8.766, 12.799], [6.736, 4.058, 5.856], [0.478, 5.314, 9.767], [9.41, 3.754, 5.672], [3.557, 0.471, 21.956], [9.255, 0.382, 19.825], [2.144, 5.727, 22.441], [7.084, 8.286, 12.615], [10.165, 7.085, 18.028], [8.765, 2.229, 23.921], [8.767, 9.225, 23.922], [2.348, 5.727, 20.225], [1.029, 0.478, 22.156], [6.28, 3.979, 22.156], [0.707, 9.228, 23.968], [6.318, 5.683, 18.554], [10.061, 0.477, 23.548], [5.239, 5.985, 16.818], [7.644, 9.219, 20.294], [2.145, 9.227, 22.442], [6.294, 4.184, 14.767], [8.766, 5.729, 23.923], [2.99, 1.304, 17.848], [9.017, 3.998, 19.842], [7.631, 2.29, 20.334], [10.137, 2.278, 19.904], [7.629, 4.004, 18.249], [1.338, 5.633, 16.28], [3.531, 7.436, 19.798], [6.336, 2.095, 18.808], [8.808, 7.472, 21.964], [3.515, 9.225, 23.914], [8.809, 0.473, 21.965], [0.707, 2.228, 23.969], [6.692, 9.238, 18.445], [2.393, 7.406, 18.121], [1.078, 5.66, 18.299], [6.281, 0.48, 22.156], [3.556, 3.975, 21.958], [1.028, 3.977, 22.153], [4.809, 7.477, 23.543], [2.439, 3.968, 18.224], [7.397, 9.229, 22.449], [2.143, 2.229, 22.441], [10.143, 9.022, 19.823], [5.955, 2.228, 23.969], [4.848, 5.795, 19.909], [0.307, 0.436, 18.417], [2.108, 9.903, 16.333], [4.808, 0.477, 23.542], [10.061, 3.977, 23.547], [0.972, 2.342, 18.259], [2.307, 2.238, 20.247], [1.03, 7.477, 22.155], [6.282, 7.479, 22.158], [3.688, 3.99, 19.841], [4.809, 3.977, 23.542], [5.955, 5.727, 23.97], [2.733, 9.312, 20.218], [6.572, 0.501, 15.523], [6.68, 9.209, 16.422], [7.395, 2.229, 22.448], [3.514, 2.226, 23.912], [3.516, 5.729, 23.913], [0.708, 5.726, 23.968], [10.061, 7.477, 23.547], [6.184, 2.117, 16.675], [9.05, 7.315, 19.798], [3.558, 7.473, 21.957], [4.838, 2.28, 20.224], [10.196, 5.639, 20.079], [8.806, 3.976, 21.965], [7.396, 5.728, 22.45], [5.955, 9.23, 23.969], [3.589, 0.673, 19.838], [10.232, 8.825, 15.884], [4.2, 7.998, 16.221], [6.686, 0.556, 11.035], [10.238, 4.04, 18.083], [0.068, 0.307, 14.946], [2.996, 1.868, 15.229], [8.672, 3.364, 16.135], [8.771, 7.386, 11.393], [7.526, 7.334, 18.399], [5.234, 7.479, 10.921], [2.665, 1.643, 13.104], [7.875, 0.544, 18.334], [8.41, 1.246, 15.225], [5.144, 3.819, 18.357], [0.535, 1.499, 12.733], [5.352, 0.245, 18.928], [2.244, 10.199, 13.455], [0.741, 8.932, 17.828], [4.439, 3.866, 16.188], [7.606, 5.639, 20.316], [0.123, 6.814, 14.898]]}, "structure_after_r2SCAN": {"cell_angstrom": [10.5, 10.5, 29.0], "elements": "O O O Si O O Si O O Si Si Si O O Si Si O Si O Si O Si Si Si O O Si O Si O O O Si Si O O Si O O Si O O Si O O O O O O O O O O Si O Si Si O O Si O O O O O O O O Si O O O O Hf Hf O O O O O O O O Hf Hf O O Hf O O O Hf O O O O Hf Hf O O O O Hf O Hf O O O Hf O Hf Hf O O O O O Hf Hf Hf O O O Hf Hf O O Hf O Hf O O O Hf O Hf O O O O Hf O Hf O Pm O O Pm O Pm Pm O O Lu O O O O O O Lu Pm O Pm", "tags": "01101111001111000100001000001101110101111011110100001100111001111000101021211221222121121211111111222211122221221211122112212211122222112112221111111111111111111111", "positions_angstrom": [[9.99, 1.163, 5.227], [4.093, 1.631, 11.072], [4.172, 8.639, 12.804], [6.334, 0.602, 7.017], [10.304, 8.357, 9.216], [7.378, 5.299, 12.262], [7.588, 3.796, 11.678], [9.875, 9.383, 11.491], [8.33, 4.993, 7.719], [7.31, 4.896, 8.983], [10.358, 1.437, 9.094], [6.032, 7.787, 9.504], [0.892, 0.213, 9.512], [0.052, 2.641, 10.153], [10.016, 8.405, 7.607], [2.273, 7.023, 6.837], [2.165, 5.665, 5.939], [6.765, 5.487, 13.858], [5.89, 4.426, 8.303], [10.462, 2.546, 6.016], [2.137, 4.033, 8.008], [7.879, 7.685, 5.793], [0.953, 5.426, 11.254], [8.198, 4.75, 6.102], [9.816, 9.944, 7.107], [5.176, 10.099, 6.465], [4.969, 8.501, 6.687], [7.59, 0.715, 5.998], [5.532, 1.516, 11.716], [7.03, 6.451, 9.431], [8.616, 7.689, 7.231], [0.859, 4.063, 12.133], [-0.074, 2.787, 11.768], [0.56, 9.336, 10.397], [2.608, 6.528, 8.362], [7.956, 4.015, 10.111], [9.007, 10.452, 5.782], [5.533, 6.552, 13.52], [2.527, 5.321, 10.666], [7.556, 10.476, 9.838], [5.256, 0.972, 13.202], [3.49, 7.952, 6.242], [2.863, 0.65, 15.823], [8.167, 5.716, 14.64], [8.933, 0.779, 9.59], [-0.096, 2.218, 15.764], [8.546, 9.016, 5.03], [8.902, 3.085, 12.294], [6.987, 0.029, 8.382], [0.841, 7.789, 6.886], [8.214, 6.169, 5.26], [1.482, 3.083, 5.655], [4.168, 10.247, 15.558], [5.516, 7.809, 12.444], [6.249, 7.796, 5.949], [5.566, 3.624, 6.904], [1.966, 5.248, 9.11], [4.693, 8.101, 17.942], [1.895, 8.624, 11.051], [2.477, 4.132, 6.423], [10.492, 2.224, 7.599], [6.244, 2.981, 11.78], [7.313, 8.815, 9.887], [0.061, 6.474, 12.069], [2.057, 7.565, 13.714], [5.664, 2.043, 7.217], [4.088, 3.887, 6.276], [4.992, 8.235, 8.276], [2.502, 8.669, 12.639], [6.736, 4.058, 5.856], [0.407, 5.402, 9.659], [9.41, 3.754, 5.672], [3.223, 0.518, 21.32], [8.913, 0.431, 19.204], [1.811, 5.775, 21.805], [7.001, 8.39, 12.556], [9.924, 7.088, 17.363], [8.431, 2.276, 23.285], [8.433, 9.272, 23.286], [2.028, 5.781, 19.566], [0.696, 0.526, 21.52], [5.947, 4.027, 21.52], [0.374, 9.276, 23.332], [5.985, 5.744, 17.945], [9.727, 0.525, 22.912], [4.851, 5.976, 16.225], [7.326, 9.259, 19.646], [1.812, 9.275, 21.805], [6.151, 4.122, 14.411], [8.432, 5.777, 23.287], [2.693, 1.328, 17.316], [8.694, 4.047, 19.215], [7.327, 2.327, 19.717], [9.817, 2.336, 19.286], [7.327, 4.022, 17.611], [1.23, 5.628, 15.746], [3.241, 7.478, 19.18], [6.004, 2.087, 18.236], [8.475, 7.52, 21.328], [3.182, 9.273, 23.278], [8.475, 0.52, 21.329], [0.373, 2.276, 23.333], [6.379, 9.249, 17.794], [2.137, 7.493, 17.47], [0.815, 5.675, 17.727], [5.948, 0.528, 21.52], [3.222, 4.022, 21.322], [0.694, 4.025, 21.517], [4.475, 7.525, 22.907], [2.181, 3.967, 17.6], [7.063, 9.276, 21.813], [1.81, 2.276, 21.804], [9.813, 9.052, 19.19], [5.621, 2.275, 23.333], [4.524, 5.82, 19.312], [-0.048, 0.491, 17.817], [1.639, 10.117, 15.758], [4.474, 0.524, 22.905], [9.727, 4.024, 22.911], [0.658, 2.373, 17.671], [1.981, 2.28, 19.63], [0.696, 7.524, 21.519], [5.948, 7.527, 21.522], [3.388, 4.011, 19.235], [4.475, 4.025, 22.906], [5.622, 5.775, 23.334], [2.397, 9.342, 19.569], [6.187, 0.517, 14.959], [6.468, 9.263, 15.799], [7.062, 2.276, 21.812], [3.18, 2.273, 23.275], [3.182, 5.776, 23.277], [0.375, 5.774, 23.332], [9.727, 7.524, 22.911], [5.748, 2.058, 16.142], [8.74, 7.35, 19.156], [3.224, 7.521, 21.32], [4.519, 2.301, 19.637], [9.873, 5.685, 19.47], [8.472, 4.024, 21.329], [7.062, 5.776, 21.814], [5.621, 9.277, 23.333], [3.277, 0.695, 19.241], [9.942, 8.844, 15.298], [3.724, 7.886, 15.679], [6.645, 0.591, 10.971], [9.957, 4.091, 17.469], [-0.306, 0.358, 14.443], [2.894, 1.946, 14.792], [8.355, 3.316, 15.647], [8.645, 7.499, 11.344], [7.25, 7.356, 17.736], [5.205, 7.496, 10.84], [2.751, 1.482, 12.705], [7.55, 0.607, 17.713], [8.005, 1.23, 14.595], [4.876, 3.85, 17.809], [0.556, 1.576, 12.546], [5.036, 0.226, 18.368], [2.093, 10.132, 13.1], [0.448, 9.0, 17.255], [4.15, 3.824, 15.719], [7.275, 5.684, 19.675], [-0.148, 6.807, 14.607]]}, "notes_on_the_results": {"known_limit": "Where our DFT code holds a lanthanide's 4f shell in the core, it uses pslibrary's PAW files with an added f projector. That projector was set by agreement with VASP, so a repeat in VASP isn't wholly independent. "}, "run_times": ["melt and quench of 2 cells with the learned potential PET-MAD, 64 runs (164 atoms): 3,929 to 6,379 s each on 4 vCPUs (AMD EPYC).", "r²SCAN relaxation in our DFT code, 128 runs (164 atoms): 197 to 1,053 s each on 16 vCPUs (AMD EPYC, Intel Xeon).", "HSE06 single point in our DFT code, 4 runs (164 atoms): 778 to 956 s each on 16 vCPUs (AMD EPYC, Intel Xeon)."]}